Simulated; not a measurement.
{"formula": "Zr3RuCu2", "space_group": "P-3m1", "property": "relaxed structure and formation energy", "method": {"name": "r²SCAN", "program": "dft", "known_error": "On alloys and other crystals with few anions or none in our tests, it missed measured formation enthalpies by 0.05 eV per atom and volumes by 1.5% on average. Its competing phases and elements may have used any of our builds. Put on one zero, their energies agreed within 0.13 meV per atom in nine of ten, but about one magnetic run in fifty ended in another state."}, "notes": ["A learned potential took the relaxation's first steps, and DFT finished it. No distortion of lower symmetry was looked for, except any that an order of spins or orbitals brings, so the crystal may be unstable against one.", "The hull is built from a list of measured and predicted phases of these elements, in the same method. Most of those were relaxed by a learned potential and then loosely by DFT, which in a few left the potential's cell as it was.", "In our tests the cohesive energies of 22 transition metals missed by 0.4 eV per atom on average, and a compound carries its elements' errors in proportion.", "The states at the Fermi level are averaged over about 0.1 eV.", "A label such as Zr1 counts that element's sites, in the structure's order.", "The formation energy is relative to ω-Zr (lower in r²SCAN than its usual form), hcp Ru and fcc Cu.", "Our list of phases has no other structure of this formula, so none was compared."], "structure": {"cell": {"a": 4.6, "c": 5.673}, "sites": [["Zr", "1a", 0, 0, 0], ["Zr", "2d", "1/3", "2/3", 0.337], ["Ru", "1b", 0, 0, 0.5], ["Cu", "2d", "1/3", "2/3", 0.8455]], "relaxed_in": "r²SCAN", "before_relaxation": {"source": "a calculated one from the Alexandria database", "space_group": "P-3m1", "cell": {"a": 4.635, "c": 5.697}, "sites": [["Zr", "1a", 0, 0, 0], ["Zr", "2d", "1/3", "2/3", 0.3383], ["Ru", "1b", 0, 0, 0.5], ["Cu", "2d", "1/3", "2/3", 0.8484]]}}, "values": {"formation_energy_eV_per_atom": -0.311, "energy_above_hull_meV_per_atom": 38, "cohesive_energy_eV_per_atom": 5.5, "band_gap_eV": 0.0, "states_at_fermi_level_per_eV_per_atom": 0.75, "unenhanced_sommerfeld_coefficient_mJ_per_K2_per_mol_of_atoms": 1.78, "density_g_per_cm3": 8.02, "volume_Å3_per_atom": 17.32, "magnetic_order": "none", "dimensions_of_bonding": 3, "is_polar": false, "nearest_neighbours_Å": {"Zr–Cu": 2.79, "Zr–Ru": 2.81}, "neighbours": {"Zr1": "6 Cu at 2.80 Å, 2 Ru at 2.84 Å and 6 Zr at 3.27 Å", "Zr2": "5 Cu (1 at 2.79, 3 at 2.85 and 1 at 2.88 Å), 3 Ru at 2.81 Å and 6 Zr (3 at 3.24 and 3 at 3.27 Å)", "Ru": "8 Zr (6 at 2.81 and 2 at 2.84 Å) and 6 Cu at 3.30 Å", "Cu": "8 Zr at 2.79 to 2.88 Å, 3 Cu at 3.18 Å and 3 Ru at 3.30 Å"}, "lowest_mixture_of_other_formulas": [{"formula": "Zr7Cu10", "space_group": "Cmce", "share_of_atoms": 0.436, "formation_energy_eV_per_atom": -0.183, "structure_is_from": "the Materials Project"}, {"formula": "ZrRu", "space_group": "Pm-3m", "share_of_atoms": 0.333, "formation_energy_eV_per_atom": -0.72, "structure_is_from": "the Materials Project"}, {"formula": "Zr2Cu", "space_group": "I4/mmm", "share_of_atoms": 0.231, "formation_energy_eV_per_atom": -0.128, "structure_is_from": "the Materials Project"}], "energy_above_that_mixture_meV_per_atom": 38}, "notes_on_the_results": {"notes": ["No lower state came from starting with parallel or opposed spins."]}, "run_times": {"relaxation_and_ground_state": ["The learned potential PET-MAD, first guess at the structure, which DFT may not use (6 atoms): 16 s on 4 vCPUs (AMD EPYC).", "r²SCAN single point, 12 runs: from 6 s (6 atoms, 486 k-points, light settings) to 18 s (12 atoms, 243 k-points, spin-polarised, light settings) on 4 vCPUs (AMD EPYC), summing to 2.2 min.", "r²SCAN single point (12 atoms, 256 k-points, spin-polarised, light settings): 14 s on 16 vCPUs (AMD EPYC).", "r²SCAN relaxation (6 atoms, 448 k-points, 6 steps): 14 s on 4 vCPUs (AMD EPYC).", "r²SCAN relaxation (6 atoms, 972 k-points, 5 steps): 11 s on 16 vCPUs (AMD EPYC).", "r²SCAN single point with band energies (6 atoms, 525 k-points, bands at 231 k-points): 15 s on 4 vCPUs (AMD EPYC).", "Together these used 18 vCPU-minutes."]}}